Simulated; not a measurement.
{"formula": "CaPdGa11", "space_group": "C2/m", "property": "relaxed structure and formation energy", "method": {"name": "r²SCAN", "program": "dft", "known_error": "On alloys and other crystals with few anions or none in our tests, it missed measured formation enthalpies by 0.05 eV per atom and volumes by 1.5% on average. Its competing phases and elements may have used any of our builds. Put on one zero, their energies agreed within 0.13 meV per atom in nine of ten, but about one magnetic run in fifty ended in another state."}, "notes": ["The hull is built from a list of measured and predicted phases of these elements, in the same method. Most of those were relaxed by a learned potential and then loosely by DFT, which in a few left the potential's cell as it was.", "In our tests the cohesive energies of 22 transition metals missed by 0.4 eV per atom on average, and a compound carries its elements' errors in proportion.", "The states at the Fermi level are averaged over about 0.1 eV.", "A label such as Ga1 counts that element's sites, in the structure's order.", "The formation energy is relative to fcc Ca, fcc Pd (ferromagnetic in r²SCAN, unlike the real metal; the moments lower that metal by about 10 meV per Pd atom) and α-Ga.", "Our list of phases has no other structure of this formula, so none was compared."], "structure": {"cell": {"a": 5.172, "b": 12.174, "c": 8.117, "beta": 111}, "sites": [["Ca", "2a", 0, 0, 0], ["Pd", "2c", 0, 0, 0.5], ["Ga", "2d", 0, 0.5, 0.5], ["Ga", "4e", 0.25, 0.25, 0], ["Ga", "8j", 0.1064, 0.3897, 0.2332], ["Ga", "8j", 0.1622, 0.1766, 0.3646]], "relaxed_in": "r²SCAN", "before_relaxation": {"source": "a calculated one from the Alexandria database", "space_group": "C2/m", "cell": {"a": 5.099, "b": 12.408, "c": 8.262, "beta": 107.72}, "sites": [["Ca", "2a", 0, 0, 0], ["Pd", "2c", 0, 0, 0.5], ["Ga", "2d", 0, 0.5, 0.5], ["Ga", "4e", 0.25, 0.25, 0], ["Ga", "8j", 0.1111, 0.3925, 0.2269], ["Ga", "8j", 0.1675, 0.1781, 0.3624]]}}, "values": {"formation_energy_eV_per_atom": -0.143, "energy_above_hull_meV_per_atom": 135, "cohesive_energy_eV_per_atom": 3.02, "band_gap_eV": 0.0, "states_at_fermi_level_per_eV_per_atom": 0.31, "unenhanced_sommerfeld_coefficient_mJ_per_K2_per_mol_of_atoms": 0.72, "density_g_per_cm3": 6.36, "volume_Å3_per_atom": 18.35, "magnetic_order": "none", "dimensions_of_bonding": 3, "is_polar": false, "nearest_neighbours_Å": {"Ga–Ga": 2.59, "Pd–Ga": 2.59, "Ca–Ga": 3.31}, "neighbours": {"Ca": "16 Ga (8 at 3.31 and 8 at 3.51 Å)", "Pd": "10 Ga (2 at 2.59, 4 at 2.68 and 4 at 2.73 Å)", "Ga1": "2 Pd at 2.59 Å and 8 Ga (4 at 2.74 and 4 at 2.77 Å)", "Ga2": "10 Ga at 2.59 to 3.28 Å and 2 Ca at 3.31 Å [distorted icosahedron]", "Ga3": "8 Ga at 2.68 to 3.15 Å, 1 Pd at 2.73 Å and 2 Ca at 3.31 and 3.51 Å", "Ga4": "1 Pd at 2.68 Å, 12 Ga at 2.72 to 3.40 Å and 1 Ca at 3.51 Å"}, "lowest_mixture_of_other_formulas": [{"formula": "CaPdGa6", "space_group": "P4/mmm", "share_of_atoms": 0.615, "formation_energy_eV_per_atom": -0.452, "structure_is_from": "OQMD"}, {"formula": "Ga", "share_of_atoms": 0.385}], "energy_above_that_mixture_meV_per_atom": 135}, "notes_on_the_results": {"notes": ["DFT reaches this structure both by itself and after a learned potential has taken the relaxation's first steps. No distortion of lower symmetry was looked for, except any that an order of spins or orbitals brings, so the crystal may be unstable against one.", "No moments survive from a start with parallel spins."]}, "run_times": {"relaxation_and_ground_state": ["The learned potential PET-MAD, first guess at the structure, which DFT may not use (13 atoms): 17 s on 4 vCPUs (AMD EPYC).", "r²SCAN single point, 3 runs (13 atoms): from 29 s to 31 s (both of those: 45 k-points, spin-polarised) on 4 vCPUs (Intel Xeon), summing to 89 s.", "r²SCAN single point, 2 runs (13 atoms): 8 s (160 k-points, spin-polarised, light settings) and 33 s (375 k-points) on 16 vCPUs.", "r²SCAN relaxation, 4 runs (13 atoms): from 7 s (80 k-points, 5 steps) to 36 s (375 k-points, 10 steps) on 16 vCPUs (AMD EPYC), summing to 71 s.", "r²SCAN single point with band energies (13 atoms, 192 k-points, bands at 294 k-points): 12 s on 16 vCPUs (AMD EPYC).", "Together these used 40 vCPU-minutes."]}}